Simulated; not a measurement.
{"formula": "CuSbOSe", "space_group": "Aem2", "property": "refractive index and optical absorption", "method": {"name": "r²SCAN by independent particles, moved to HSE06's gap, without excitons, local fields, phonons or spin–orbit coupling", "program": "dft", "known_error": "In our tests on 54 crystals with direct gaps over 1.2 eV, it missed the refractive index measured below the gap by 3% on average, while Abbe numbers were about a quarter too high, and absorption near the edge was often only half the measured."}, "notes": ["If p, d or f levels of Sb form a band edge, spin–orbit coupling mixes them, which can brighten a weak or forbidden transition, though not one that parity forbids, and can shrink the spread between polarisations.", "The onsets share the error of HSE06's gap. In our tests on 80 compounds of Cu or Ag, HSE06 missed the measured gap by 0.35 eV on average, and was usually too narrow.", "Coordinates of k are in the reciprocal axes of the conventional cell.", "The remaining notes are on the crystal's structure and ground state.", "r²SCAN puts Cu's and Ag's filled d levels too high, so such a compound's gap is typically 0.6 to 1.1 eV too narrow, and can close."], "caution": "Some of these results are doubtful; see the notes after them.", "values": {"refractive_index_at_long_wavelengths": 3.11, "electronic_permittivity": 9.7, "refractive_index_at_589_nm": 3.73, "refractive_index_at_589_nm_by_polarisation": {"along a": 3.75, "along b": 3.52, "along c": 3.91}, "birefringence_at_long_wavelengths": 0.187, "birefringence_at_589_nm": 0.385, "abbe_number": null, "onset_of_direct_absorption_at_1_per_μm_eV": 1.92, "onset_above_band_gap_eV": 0.52, "onset_of_direct_absorption_at_10_per_μm_eV": 2.43, "direct_absorption_at_589_nm_per_μm": 1.8, "efficiency_of_an_ideal_solar_cell_0.5_μm_thick_by_direct_absorption_percent": 16.8}, "structure": {"cell": {"a": 8.858, "b": 5.559, "c": 5.834}, "sites": [["Cu", "4a", 0, 0, 0], ["Sb", "4c", 0.3662, 0.25, 0.1527], ["O", "4b", 0.5, 0, 0.5019], ["Se", "4c", 0.1693, 0.25, 0.7833]], "relaxed_in": "r²SCAN", "starting_structure": "a calculated one from the Open Quantum Materials Database"}, "ground_state": {"method": "r²SCAN", "program": "dft", "energy_above_hull_meV_per_atom": 73, "magnetic_order": "none"}, "notes_on_the_results": {"notes": ["Every transition is moved up by 0.64 eV, which makes the least direct gap 1.54 eV, as in HSE06. The band gap in HSE06 is 1.40 eV, and without phonons nothing is absorbed between the two.", "The transition across r²SCAN's least direct gap, at the zone-boundary point k = (0.5, 0, 0), is forbidden or nearly so: its Kane energy 2|p|²/m is under 0.01 eV. The first transition at that point whose mean Kane energy is 1 eV or more lies 0.97 eV higher.", "Direct absorption that is under 1 per μm, but can still matter in a thick piece, begins at the least direct gap of 1.54 eV.", "Some polarisation reaches 1 per μm at 1.84 eV, and at 2.18 eV all of them do, a spread of 0.34 eV. By axis, it is first reached at 2.18 eV along a, 1.84 eV along b and 2.18 eV along c.", "Up to 9 eV, the mean ε₂, smoothed by 0.1 eV, has peaks of 15 at 3.3 eV and 10 at 6.2 eV.", "Light of 589 nm lies above the direct gap, so the index there is the real part of a complex one, which we haven't tested and which can change fast with the wavelength. The mean index rises by 0.5856 from 656 to 486 nm, for an Abbe number of 4.7, which doesn't count, since the crystal absorbs at or near those wavelengths.", "Sunlight (AM1.5G) offers 32.9 mA/cm² above the band gap of 1.40 eV, of which a film 500 nm thick on a mirror, with no reflection at its front, absorbs 16.8 by direct transitions. With only the radiative loss of a perfect absorber with that gap, a film's efficiency would be 16.8%."]}, "run_times": {"this_property": ["HSE06 single point with band energies (8 atoms, 147 k-points, bands at 4 k-points): 53 s on 16 vCPUs (AMD EPYC).", "r²SCAN single point with independent-particle optics, 2 runs (8 atoms, 288 k-points): 32 s (1 k-point for the optics, 12 empty bands) and 5.3 min (30 empty bands, k·p interpolation between the k-points) on 4 vCPUs (AMD EPYC).", "Together these used 38 vCPU-minutes."]}}